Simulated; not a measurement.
{"formula": "BaPdSn", "space_group": "P2_1/c", "property": "Bader charges", "method": {"name": "r²SCAN, with Bader's analysis of the density", "program": "our DFT code", "known_error": "In our tests on over 100 crystals, our DFT code's and VASP's mean charges of an element differed by 0.01 e in the median, and by about 0.3 e at most, in perchlorates, where our DFT code's match a calculation with all the electrons."}, "notes": ["A Bader charge is not an oxidation state: in a salt it's usually smaller, and in an alloy it also counts how the atoms share the space.", "Our own script averages the atoms' charges, and gives any maximum of the density on a bond between two like atoms of a non-metal or metalloid to those atoms.", "Electrons between the atoms, as in an electride, count as an atom's unless the density has a maximum there.", "The values leave out spin–orbit coupling."], "values": {"mean_charges_e": {"Ba": 1.25, "Pd": -0.92, "Sn": -0.33}, "mean_basin_volumes_Å3": {"Ba": 28.8, "Pd": 26.9, "Sn": 32.1}}, "structure": {"cell": {"a": 6.839, "b": 7.072, "c": 8.575, "beta": 122.19}, "sites": [["Ba", "4e", 0.2127, 0.1401, 0.4138], ["Pd", "4e", 0.3807, 0.6024, 0.3263], ["Sn", "4e", 0.2607, 0.6293, 0.5753]], "relaxed_in": "r²SCAN", "starting_structure": "a calculated one from the Open Quantum Materials Database"}, "ground_state": {"method": "r²SCAN", "program": "our DFT code", "energy_above_hull_meV_per_atom": 0, "magnetic_order": "none"}, "run_times": {"this_property": ["Our DFT code, r²SCAN single point with Bader charges (12 atoms, 280 k-points): 24 s on 16 vCPUs (AMD EPYC)."]}}